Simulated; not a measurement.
{"formula": "BaZn2O3", "space_group": "Immm", "property": "Seebeck coefficient against doping and temperature", "of": {"carriers": "electrons"}, "method": {"name": "Boltzmann equation at a constant relaxation time, on HSE06's bands with spin–orbit coupling, as our own script fitted them to its levels and r²SCAN's", "program": "The DFT code and BoltzTraP2 26.3.1"}, "notes": ["BoltzTraP2 interpolated the bands from 470 k-points that symmetry leaves distinct, and misses further points near the edges by about 1 meV.", "Each mass is that of one parabolic band with as many electrons and the same conductivity or Seebeck coefficient.", "The values without an axis are for grains of all orientations side by side.", "While one sign of carrier conducts, the coefficient depends on how the relaxation time changes with energy, and not on its length. The second set of values has scattering in proportion to the density of states, which in doped crystals missed measurements by more, nearly always falling short, and sometimes had the wrong sign.", "The highest power factor is sought among the dopings of 10¹⁷ to 10²¹ per cm³ that give the coefficient the carriers' own sign, and leave the Fermi level within 0.5 eV of the gap.", "Doping only moves the Fermi level in the static crystal's bands, which is crude at 10²¹ per cm³. Phonon drag and polarons are left out, and whether the crystal can be so doped or so heated isn't calculated.", "The remaining notes are on the crystal's structure and ground state.", "The gap of an oxide of Zn, Cd, In or tetravalent Sn in r²SCAN is often half the real one."], "caution": "Some of these results are doubtful; see the notes after them.", "values": {"net_doping_per_cm3": [1e+18, 1e+19, 1e+20, 1e+21], "seebeck_coefficient_microvolt_per_K": {"300 K": [-348, -164, -47, null], "600 K": [-439, -246, -90, null], "900 K": [-493, -298, -126, null]}, "seebeck_coefficient_with_scattering_by_density_of_states_microvolt_per_K": {"300 K": [-300, -124, -26, null], "600 K": [-388, -198, -55, null], "900 K": [-440, -246, -82, null]}, "seebeck_coefficient_by_axis_microvolt_per_K": {"a": {"300 K": [-348, -164, -47, null], "600 K": [-439, -246, -90, null], "900 K": [-494, -299, -127, null]}, "b": {"300 K": [-350, -165, -48, null], "600 K": [-441, -248, -91, null], "900 K": [-496, -301, -128, null]}, "c": {"300 K": [-348, -163, -46, null], "600 K": [-437, -244, -87, null], "900 K": [-490, -295, -122, null]}}, "conductivity_over_relaxation_time_1e18_per_ohm_m_s": {"300 K": [0.085, 0.84, 7.6, null], "600 K": [0.082, 0.81, 7.5, null], "900 K": [0.078, 0.78, 7.3, null]}, "conductivity_over_relaxation_time_by_axis_1e18_per_ohm_m_s": {"a": {"300 K": [0.088, 0.87, 7.9, null], "600 K": [0.085, 0.84, 7.8, null], "900 K": [0.081, 0.81, 7.6, null]}, "b": {"300 K": [0.075, 0.75, 6.9, null], "600 K": [0.073, 0.72, 6.8, null], "900 K": [0.071, 0.7, 6.7, null]}, "c": {"300 K": [0.093, 0.91, 8.1, null], "600 K": [0.088, 0.87, 7.9, null], "900 K": [0.083, 0.83, 7.6, null]}}, "fermi_level_above_the_conduction_band_bottom_eV": {"300 K": [-0.04, 0.04, 0.23, null], "600 K": [-0.13, 0.0, 0.21, null], "900 K": [-0.25, -0.06, 0.2, null]}, "conductivity_mass_in_electron_masses": {"300 K": [0.33, 0.33, 0.37, null], "600 K": [0.34, 0.35, 0.38, null], "900 K": [0.36, 0.36, 0.39, null]}, "seebeck_mass_in_electron_masses": {"300 K": [0.32, 0.32, 0.34, null], "600 K": [0.33, 0.33, 0.34, null], "900 K": [0.33, 0.33, 0.34, null]}, "highest_power_factor_over_relaxation_time_1e10_W_per_m_K2_s": {"300 K": 2.3, "600 K": 6.4, "900 K": 12}, "doping_at_that_power_factor_per_cm3": {"300 K": 2e+19, "600 K": 4e+19, "900 K": 9e+19}, "seebeck_coefficient_at_that_power_factor_microvolt_per_K": {"300 K": -130, "600 K": -136, "900 K": -135}, "gap_of_these_bands_eV": 3.15}, "structure": {"cell": {"a": 3.531, "b": 4.31, "c": 10.47}, "sites": [["Ba", "2a", 0, 0, 0], ["Zn", "4i", 0, 0, 0.3111], ["O", "2c", 0.5, 0.5, 0], ["O", "4j", 0.5, 0, 0.2146]], "relaxed_in": "r²SCAN", "starting_structure": "a calculated one from the Alexandria database"}, "ground_state": {"method": "r²SCAN", "program": "dft", "energy_above_hull_meV_per_atom": 23, "magnetic_order": "none"}, "notes_on_the_results": {"notes": ["The bands are r²SCAN's, corrected by a fit to HSE06's own levels at 69 k-points. Near the edges the fit misses a point that is left out of it by about 1 meV, on average.", "The bands have a gap of 3.15 eV, against a gap of 2.11 eV in r²SCAN with spin–orbit coupling.", "Within 0.3 eV of their bottom, the conduction bands have minima at Γ (one valley).", "A null Seebeck coefficient at one doping is where the Fermi level would lie over 0.5 eV beyond the gap, which wasn't calculated."], "on_the_method": {"known_error": "In our only tests with gaps over 1 eV in r²SCAN, on three oxides and TiCoSb, whose gaps reach 2.2 eV, it fell short of all 14 measured coefficients, typically by a third."}}, "run_times": {"this_property": ["r²SCAN+SOC single point with band energies, 3 runs (6 atoms, 128 k-points): from 11 s (bands at 93 k-points) to 23 s (bands at 194 k-points) on 16 vCPUs (AMD EPYC), summing to 49 s.", "r²SCAN+SOC single point with band energies, 2 runs (6 atoms, 128 k-points): 10 s (bands at 9 k-points) and 13 s (bands at 21 k-points) on 4 vCPUs (AMD EPYC).", "Gaussian-process model of a hybrid's correction to the bands, 3 runs: 1 to 3 s each on 4 vCPUs (Intel Xeon), summing to 6 s.", "HSE06+SOC single point with band energies, 2 runs (6 atoms, 72 k-points, light settings): 49 s (bands at 20 k-points) and 51 s (bands at 28 k-points) on 16 vCPUs (AMD EPYC).", "BoltzTraP2, band interpolation and Boltzmann transport (6 atoms, 5 bands, 470 irreducible k-points): 8 s on 4 vCPUs (Intel Xeon).", "BoltzTraP2, band interpolation and search for valleys (6 atoms, 5 bands, 470 irreducible k-points): 5 s on 4 vCPUs (Intel Xeon).", "Together these used 43 vCPU-minutes."]}}